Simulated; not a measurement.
{"material": "amorphous WO₃", "defect": "interstitial Ti", "method": "These results are calculated by density functional theory, in the hybrid HSE06 unless a key names another functional. The film is modelled by 6 periodic cells, with no surface, which were chosen from 7 for a low energy and a wide gap. First the learned potential PET-MAD-S 1.6 quenched them from the melt at about 70 K/ps, with springs to keep hot anions from pairing. r²SCAN then aged each by keeping whichever of over 100 local disturbances lowered it, and r²SCAN+rVV10 relaxed it to zero stress. Plain r²SCAN then relaxed its atoms once more. Each site is a random hollow of a cell. The film only relaxes about the defect, and isn't melted or annealed with it, so an impurity that was there during growth may be bonded otherwise. The search can move the defect by a bond or more, and to another place at each charge. Our plane-wave PAW DFT code relaxed each charge at fixed volume and spin, first in r²SCAN (500 eV) from distorted starts and from the neighbouring charges' structures, and then in HSE06 (450 eV) from the best of those, at Γ. Spin–orbit coupling and zero-point motion are left out. Charged cells have Kumagai and Oba's correction, and vertical levels that of Gake et al., both in our own code, with the film's dielectric constants from perturbation theory in r²SCAN, at Γ in one to three of its cells. A carrier that is trapped away from the defect gets a point charge of its own, even in a neutral cell. Where such a neutral has one pair and no spin, the defect's point charge is shifted by the dipole of the ions' moves. With a distant carrier the correction is rough, and can be off by more than the error stated below.", "known_error": "In our tests, mostly on vacancies, H and main-group guests in oxides and nitrides, a site's thermodynamic level in HSE06 moved by 0.05 eV in VASP at the same structures (root mean square), by 0.2 in a cell four times as large, and by 0.2 with 60% more starts, which moved a mean of six sites by 0.1. Most hardly moved, and a few by 1 eV or more. Those starts moved HSE06's vertical levels by 0.4 eV, and formation energies in both HSE06 and r²SCAN by 0.2, apart from two sites in Si₃N₄. Where we compared them, HSE06's gaps of such cells lay from about 1.5 eV under measured ones (SiO₂ and AlN) to about 1 over (Nb₂O₅), so whether a level near an edge is in a real film's gap isn't settled.", "check_against_measurements": "In HSE06, eleven vertical levels in amorphous oxides were 0.9 eV from measured absorption, photoemission and detrapping energies (root mean square), which misses our bar of 0.6, though an absorption also has the attraction that these leave out. The error in a change was 1.2 eV, against 2.1 for predicting none. HSE06's thermodynamic levels in two silicate glasses failed against redox potentials in melts: under 80% of pairs were in order, and changes were worse than predicting none. A melt compensates each charge and these cells don't, and the errors follow the defect's charge, by about 1 eV for each unit.", "definitions": "A level is the Fermi level at which two relaxed charges are equal in energy, whatever barrier lies between them. A vertical level keeps the atoms of its first charge, and has no attraction between electron and hole. Each method's edges are its own highest filled and lowest empty levels of the same cell with nothing added. They can be tail states, and they and the film's own traps can lie on the miscoordinated atoms that a fast quench leaves. U is the level at which a charge gains an electron less that at which it loses one. It is given only at sites where every carrier is on or beside the defect, and the spin on the Ti changes in both steps with no bond between anions made or broken, so its mean needn't be the difference of the mean levels. A carrier counts as spread if under about half of it lies in a sphere of 15 atoms' volume. So small a cell can't hold a shallow, hydrogen-like state. A state with no unpaired electron is spin-restricted. Each method has its own state of each charge, which is the lowest that it found before any correction, except that one with a spread carrier has to be 0.7 eV lower to count, and one with a carrier trapped elsewhere 0.5 eV. Charges that weren't tried can be lower, as the film itself can trap further carriers. A bond is any contact within 0.45 Å of the covalent radii's sum that no third atom bridges at over 80°. But two cations, or two anions, that have two N or O neighbours in common count as bonded only if they share a filled orbital near the gap. Formation energies have the Fermi level at the method's own valence edge, and exchange atoms with ω-Ti. They leave out what the glass itself gained, where undoing the defect shows a gain. If the Ti held all the change, its formal valence would be the charge.", "charges_tried": ["+4", "+3", "+2", "+1", "0"], "sites": 6, "levels": [{"charges": "+4/+3", "above_valence_edge_in_hse06_ev": {"mean": 2.85, "standard_deviation": 0.34, "sites": 6}, "below_conduction_edge_in_hse06_ev": {"mean": 0.91, "standard_deviation": 0.26, "sites": 6}, "above_valence_edge_by_site_in_hse06_ev": [2.61, 3.22, 2.76, 3.31, 2.48, 2.75], "above_valence_edge_where_all_carriers_are_on_or_beside_the_defect_in_hse06_ev": {"mean": 2.78, "standard_deviation": 0.32, "sites": 5}, "above_valence_edge_in_r2scan_ev": {"mean": 2.2, "standard_deviation": 0.25, "sites": 6}, "notes_on_hse06": ["At 1 of the 6 sites a carrier lies mainly on the film's atoms beyond the defect's first neighbours at charge +3, in a trap that the film has anyway or that the defect made."]}, {"charges": "+3/+2", "above_valence_edge_in_hse06_ev": null, "below_conduction_edge_in_hse06_ev": null, "above_valence_edge_by_site_in_hse06_ev": [2.97, 3.44, 2.91, null, 2.98, 3.09], "above_valence_edge_where_all_carriers_are_on_or_beside_the_defect_in_hse06_ev": {"mean": 2.97, "sites": 1}, "above_valence_edge_in_r2scan_ev": null, "notes_on_hse06": ["At 3 of the 6 sites a carrier lies mainly on the film's atoms beyond the defect's first neighbours at charge +2, in a trap that the film has anyway or that the defect made.", "At 1 of the 6 sites a carrier lies mainly on the film's atoms beyond the defect's first neighbours at charge +3 and +2, in a trap that the film has anyway or that the defect made.", "At 1 of the 6 sites there is no value, as our model of point charges can't reliably place the carriers of charge +2."]}, {"charges": "+2/+1", "above_valence_edge_in_hse06_ev": null, "below_conduction_edge_in_hse06_ev": null, "above_valence_edge_by_site_in_hse06_ev": [3.42, null, 3.24, null, 3.1, 3.32], "above_valence_edge_in_r2scan_ev": null, "notes_on_hse06": ["At 3 of the 6 sites a carrier lies mainly on the film's atoms beyond the defect's first neighbours at charge +2 and +1, in a trap that the film has anyway or that the defect made.", "At 1 of the 6 sites a carrier lies mainly on the film's atoms beyond the defect's first neighbours at charge +1, in a trap that the film has anyway or that the defect made.", "At 1 of the 6 sites there is no value, as our model of point charges can't reliably place the carriers of charge +1.", "At 1 of the 6 sites there is no value, as our model of point charges can't reliably place the carriers of charge +2 and +1."]}, {"charges": "+1/0", "above_valence_edge_in_hse06_ev": null, "below_conduction_edge_in_hse06_ev": null, "above_valence_edge_by_site_in_hse06_ev": [null, null, 3.29, null, null, null], "above_valence_edge_in_r2scan_ev": null, "notes_on_hse06": ["At 3 of the 6 sites there is no value, as our model of point charges can't reliably place the carriers of charge 0.", "At 2 of the 6 sites there is no value, as our model of point charges can't reliably place the carriers of charge +1 and 0.", "At 1 of the 6 sites a carrier lies mainly on the film's atoms beyond the defect's first neighbours at charge +1 and 0, in a trap that the film has anyway or that the defect made."]}, {"charges": "+4/+2", "above_valence_edge_in_hse06_ev": null, "below_conduction_edge_in_hse06_ev": null, "above_valence_edge_by_site_in_hse06_ev": [2.79, 3.33, 2.84, null, 2.73, 2.92], "above_valence_edge_where_all_carriers_are_on_or_beside_the_defect_in_hse06_ev": {"mean": 2.79, "sites": 1}, "above_valence_edge_in_r2scan_ev": null, "notes_on_hse06": ["At 4 of the 6 sites a carrier lies mainly on the film's atoms beyond the defect's first neighbours at charge +2, in a trap that the film has anyway or that the defect made.", "At 1 of the 6 sites there is no value, as our model of point charges can't reliably place the carriers of charge +2."]}, {"charges": "+3/+1", "above_valence_edge_in_hse06_ev": null, "below_conduction_edge_in_hse06_ev": null, "above_valence_edge_by_site_in_hse06_ev": [3.2, null, 3.07, null, 3.04, 3.21], "above_valence_edge_in_r2scan_ev": null, "notes_on_hse06": ["At 4 of the 6 sites a carrier lies mainly on the film's atoms beyond the defect's first neighbours at charge +1, in a trap that the film has anyway or that the defect made.", "At 2 of the 6 sites there is no value, as our model of point charges can't reliably place the carriers of charge +1."]}, {"charges": "+2/0", "above_valence_edge_in_hse06_ev": null, "below_conduction_edge_in_hse06_ev": null, "above_valence_edge_by_site_in_hse06_ev": [null, null, 3.26, null, null, null], "above_valence_edge_in_r2scan_ev": null, "notes_on_hse06": ["At 4 of the 6 sites there is no value, as our model of point charges can't reliably place the carriers of charge 0.", "At 1 of the 6 sites a carrier lies mainly on the film's atoms beyond the defect's first neighbours at charge +2 and 0, in a trap that the film has anyway or that the defect made.", "At 1 of the 6 sites there is no value, as our model of point charges can't reliably place the carriers of charge +2 and 0."]}], "vertical_levels": [{"from_charge": "+4", "to_charge": "+3", "above_valence_edge_in_hse06_ev": {"mean": 3.52, "sites": 1}, "below_conduction_edge_in_hse06_ev": {"mean": 0.33, "sites": 1}, "above_valence_edge_by_site_in_hse06_ev": [3.52, null, null, null, null, null], "notes_on_hse06": ["At 5 of the 6 sites there is no value, as a carrier lay away from the defect, the orbital nearest the gap wasn't the defect's, the changed state wasn't found on it, or a calculation failed. Any mean leaves such sites out."]}, {"from_charge": "+3", "to_charge": "+4", "above_valence_edge_in_hse06_ev": {"mean": 1.19, "standard_deviation": 0.41, "sites": 5}, "below_conduction_edge_in_hse06_ev": {"mean": 2.54, "standard_deviation": 0.32, "sites": 5}, "above_valence_edge_by_site_in_hse06_ev": [1.28, null, 1.08, 1.84, 0.78, 0.98], "notes_on_hse06": ["At 1 of the 6 sites there is no value, as a carrier lay away from the defect, the orbital nearest the gap wasn't the defect's, the changed state wasn't found on it, or a calculation failed. Any mean leaves such sites out."]}, {"from_charge": "+2", "to_charge": "+3", "above_valence_edge_in_hse06_ev": {"mean": 1.74, "sites": 1}, "below_conduction_edge_in_hse06_ev": {"mean": 2.12, "sites": 1}, "above_valence_edge_by_site_in_hse06_ev": [1.74, null, null, null, null, null], "notes_on_hse06": ["At 5 of the 6 sites there is no value, as a carrier lay away from the defect, the orbital nearest the gap wasn't the defect's, the changed state wasn't found on it, a calculation failed, or a relaxed state is in doubt. Any mean leaves such sites out."]}], "u_by_charge_in_hse06_ev": {"+3": {"mean": 0.36, "sites": 1}}, "states_in_hse06": [{"charge": "+4", "sites_where_it_is_the_lowest_of_the_charges_tried_somewhere_in_the_gap": 1, "sites_where_the_lowest_charge_is_unknown_as_one_has_no_energy": 5, "sites_by_unpaired_electrons": {"0": 6}, "bonds_of_the_added_Ti": {"O": {"mean_number": 4.3, "mean_length_angstrom": 1.89}}, "formation_energy_in_r2scan_ev": {"mean": -12.59, "standard_deviation": 1.02, "sites": 6}}, {"charge": "+3", "sites_by_where_its_carriers_lie": {"on or beside the defect": 5, "some trapped elsewhere in the film": 1}, "sites_where_it_is_the_lowest_of_the_charges_tried_somewhere_in_the_gap": 1, "sites_where_the_lowest_charge_is_unknown_as_one_has_no_energy": 5, "sites_by_unpaired_electrons": {"1": 6}, "sites_by_element_with_most_spin": {"Ti": 5, "W": 1}, "the_guests_spin_and_bonds_are_of": "the 5 of these sites with no carrier elsewhere", "spin_on_the_added_Ti_where_the_state_has_unpaired_electrons": {"mean": 0.87, "standard_deviation": 0.07, "sites": 5}, "bonds_of_the_added_Ti": {"O": {"mean_number": 4.2, "mean_length_angstrom": 1.97}}, "formation_energy_in_r2scan_ev": {"mean": -10.39, "standard_deviation": 0.82, "sites": 6}}, {"charge": "+2", "sites_by_where_its_carriers_lie": {"some trapped elsewhere in the film": 5, "on or beside the defect": 1}, "sites_where_it_is_the_lowest_of_the_charges_tried_somewhere_in_the_gap": 1, "sites_where_the_lowest_charge_is_unknown_as_one_has_no_energy": 5, "sites_by_unpaired_electrons": {"2": 5, "0": 1}, "sites_by_element_with_most_spin": {"Ti": 3, "W": 2}, "the_guests_spin_and_bonds_are_of": "the 1 of these sites with no carrier elsewhere", "bonds_of_the_added_Ti": {"O": {"mean_number": 6.0, "mean_length_angstrom": 2.08}}, "formation_energy_in_r2scan_ev": null}, {"charge": "+1", "sites_by_where_its_carriers_lie": {"some trapped elsewhere in the film": 6}, "sites_where_it_is_the_lowest_of_the_charges_tried_somewhere_in_the_gap": 1, "sites_where_the_lowest_charge_is_unknown_as_one_has_no_energy": 5, "sites_by_unpaired_electrons": {"1": 4, "3": 2}, "sites_by_element_with_most_spin": {"W": 3, "Ti": 3}, "spin_on_the_added_Ti_where_the_state_has_unpaired_electrons": {"mean": 0.48, "standard_deviation": 0.5, "sites": 6}, "bonds_of_the_added_Ti": {"O": {"mean_number": 4.5, "mean_length_angstrom": 1.96}}, "formation_energy_in_r2scan_ev": null}, {"charge": "0", "sites_by_where_its_carriers_lie": {"some trapped elsewhere in the film": 6}, "sites_where_it_is_the_lowest_of_the_charges_tried_somewhere_in_the_gap": 1, "sites_where_the_lowest_charge_is_unknown_as_one_has_no_energy": 5, "sites_by_unpaired_electrons": {"2": 4, "4": 2}, "sites_by_element_with_most_spin": {"W": 3, "Ti": 3}, "spin_on_the_added_Ti_where_the_state_has_unpaired_electrons": {"mean": 0.49, "standard_deviation": 0.49, "sites": 6}, "bonds_of_the_added_Ti": {"O": {"mean_number": 4.5, "mean_length_angstrom": 1.96}}, "formation_energy_in_r2scan_ev": null}], "film": {"cells": 6, "atoms_in_a_cell": {"O": 81, "W": 27}, "atoms_of_all_its_cells_by_number_of_bonds_in_r2scan": {"O": {"1": 110, "2": 355, "3": 20, "4": 1}, "W": {"4": 9, "5": 70, "6": 83}}, "density_in_r2scan_rvv10_g_per_cm3": 5.28, "static_dielectric_constant_in_r2scan": 15.91, "electronic_dielectric_constant_in_r2scan": 3.56, "gap_in_hse06_ev": 3.77, "gap_in_r2scan_ev": 2.71, "cells_found_to_trap_one_hole_stably_with_nothing_added_in_hse06": "6 of 6", "level_of_that_hole_above_valence_edge_in_hse06_ev": {"mean": 0.99, "standard_deviation": 0.1, "sites": 6}, "cells_found_to_trap_one_electron_stably_with_nothing_added_in_hse06": "6 of 6", "level_of_that_electron_above_valence_edge_in_hse06_ev": {"mean": 3.38, "standard_deviation": 0.18, "sites": 6}}, "run_times": ["a batch of r²SCAN relaxations in our DFT code, 171 runs (108 to 109 atoms): 14 to 1,170 s each on 16 vCPUs (AMD EPYC).", "a batch of HSE06 relaxations in our DFT code, 56 runs (108 to 109 atoms): 61 to 2,668 s each on 16 vCPUs (AMD EPYC).", "a batch of HSE06 single points in our DFT code, 5 runs (109 atoms): 54 to 225 s each on 16 vCPUs (AMD EPYC).", "a further r²SCAN relaxation in our DFT code, 12 runs (109 atoms): 97 to 516 s each on 8 vCPUs (Intel Xeon).", "a further HSE06 relaxation in our DFT code, 13 runs (109 atoms): 297 to 1,803 s each on 8 vCPUs (Intel Xeon).", "a further HSE06 relaxation in our DFT code (109 atoms): 948 s on 16 vCPUs (Intel Xeon)."]}